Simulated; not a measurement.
{"material": "amorphous Si₅₅La₂₅Ti₂₀ oxide", "nominal_atomic_percent": {"La": 8.7, "O": 65.22, "Si": 19.13, "Ti": 6.96}, "how_its_cells_were_made": "The learned potential PET-MAD-S 1.6 cooled 6 melts of about 100 atoms (starting temperature 3600 to 4200 K) at 79 to 93 K/ps, with its pressure corrected to DFT's, to 45% of their starting temperature, and then to 300 K in a few ps. VASP, in r²SCAN+rVV10 without spin, then relaxed each glass's atoms and volume at 0 K. Springs kept the hot anions from pairing. So fast a quench leaves more disorder than a real glass has, and the composition may really crystallise or unmix.", "cell": "Number 4 of 6. One cell's values scatter about the glass's.", "atoms_in_the_cell": {"La": 8, "O": 64, "Si": 19, "Ti": 7}, "structure": {"method": "A learned potential's quench, last relaxed in r²SCAN+rVV10 by our DFT code.", "cubic_cell_side_angstrom": 10.974, "positions_angstrom": {"La": [[4.81, 6.9, 4.7], [9.6, 9.59, 2.16], [2.93, 8.85, 7.63], [4.94, 4.0, 10.31], [9.38, 1.81, 4.04], [10.67, 1.32, 7.29], [5.53, 3.48, 6.01], [8.4, 4.65, 0.51]], "O": [[8.54, 1.08, 10.87], [7.04, 7.06, 0.29], [5.82, 9.35, 0.89], [6.98, 8.64, 8.71], [0.83, 1.61, 5.14], [6.14, 4.79, 4.06], [1.95, 3.5, 3.71], [3.41, 5.34, 2.55], [3.41, 2.21, 5.59], [5.8, 1.58, 7.5], [4.9, 8.18, 6.74], [7.87, 5.88, 9.29], [5.04, 7.24, 2.13], [1.14, 8.21, 9.14], [7.6, 7.99, 2.59], [6.64, 8.59, 4.88], [5.36, 10.87, 4.66], [1.94, 3.04, 10.16], [0.43, 8.48, 6.31], [6.82, 6.49, 6.8], [9.98, 10.68, 5.68], [8.26, 1.32, 8.19], [10.42, 2.91, 0.01], [10.26, 9.98, 8.09], [10.92, 0.33, 10.18], [7.16, 10.49, 6.42], [4.25, 10.26, 9.76], [9.36, 5.94, 2.13], [9.83, 7.55, 9.2], [7.51, 1.96, 5.62], [6.19, 4.42, 1.36], [3.94, 5.95, 10.95], [2.51, 9.94, 5.39], [7.16, 3.05, 10.02], [8.03, 4.31, 7.11], [1.56, 4.01, 6.2], [3.37, 0.84, 3.36], [9.05, 5.59, 4.98], [7.94, 10.73, 3.71], [4.04, 1.82, 9.34], [5.73, 4.63, 8.21], [2.03, 6.22, 7.72], [8.99, 9.13, 10.84], [3.89, 5.22, 6.02], [10.27, 7.98, 3.81], [1.26, 9.49, 2.93], [9.95, 3.25, 5.88], [6.28, 0.5, 9.61], [10.35, 5.54, 7.33], [3.16, 9.86, 1.05], [4.87, 0.79, 1.08], [0.28, 5.19, 9.99], [0.55, 9.09, 0.58], [3.45, 2.88, 1.6], [4.1, 10.88, 7.34], [3.19, 3.86, 8.14], [2.41, 7.47, 1.56], [10.23, 0.92, 1.83], [2.46, 7.39, 4.63], [1.27, 4.33, 1.33], [5.5, 2.45, 3.12], [8.73, 8.37, 6.54], [8.03, 3.31, 2.72], [1.78, 1.47, 7.97]], "Si": [[2.64, 2.46, 8.81], [1.88, 9.0, 1.5], [9.41, 4.7, 6.28], [2.51, 4.01, 2.32], [10.12, 1.25, 0.25], [4.3, 1.66, 2.34], [6.4, 7.94, 1.49], [4.57, 10.3, 0.4], [6.84, 10.2, 4.76], [1.9, 2.78, 5.16], [0.77, 3.9, 10.83], [7.23, 1.07, 6.91], [4.87, 0.52, 8.67], [2.64, 4.92, 6.99], [6.48, 3.77, 2.83], [7.13, 5.38, 7.95], [10.01, 9.32, 6.59], [3.69, 6.51, 1.43], [7.52, 1.52, 9.7]], "Ti": [[10.69, 9.27, 9.82], [1.25, 8.59, 4.6], [0.3, 6.48, 8.61], [6.82, 8.32, 6.88], [8.05, 7.82, 9.84], [8.95, 6.78, 3.6], [3.66, 0.32, 5.16]]}}, "density": {"method": "The volume that VASP's r²SCAN+rVV10 gave after the learned potential's quench.", "known_error": "It was 4% from the measured density (root mean square) in 45 oxide glasses and dense films.", "g_per_cm3": 3.77}, "thermal_conductivity": {"method": "Calculated by the harmonic theory of Allen and Feldman, in r²SCAN+rVV10 without spin, by our plane-wave PAW DFT code. That relaxed the cell's atoms again at its volume, to 0.003 eV/Å, and found its force constants by perturbation theory, at 500 eV and Γ. They were interpolated to 4×4×4 wavevectors, with the long-ranged forces of the Born charges. A mode's diffusivity sums its couplings to the others by the heat flux, and we gave that sum's delta function a Gaussian's standard deviation of 1.3 meV, which is four spacings of the lower half of the modes. The modes have Bose–Einstein statistics, and the structure is frozen at every temperature. Anharmonicity, the long free paths of sound waves, any electrons' heat and a film's interfaces are left out.", "known_error": "It usually reads low, and it failed its check on films. For about 55 bulk oxide glasses at room temperature, it gave a median 0.8 of the measured value, and 0.65 to 1.1 for eight in ten. About a quarter of those were measured as diffusivities, which we multiplied by our own heat capacities. For 19 oxide and nitride films the median was 0.8 too, but that range was 0.5 to 1.6, and it predicted the changes between one laboratory's films no better than assuming none. In–Zn and In–Ga–Zn oxides read 0.45 to 0.75, and no oxide of Hf or Zr could be checked. Other temperatures are nearly unchecked, and the cold values can be much lower still, as Si₃N₄'s was at 100 K.", "at_300_k_w_per_m_k": 0.798, "along_x_y_and_z_at_300_k_w_per_m_k": [0.815, 0.758, 0.821], "by_temperature_w_per_m_k": {"100 K": 0.396, "150 K": 0.551, "200 K": 0.661, "250 K": 0.739, "300 K": 0.798, "400 K": 0.877, "500 K": 0.924, "600 K": 0.955}}, "dielectric_response": {"method": "Perturbation theory in r²SCAN+rVV10 by our DFT code, on a shifted 2×2×2 mesh, with the ions' part from the harmonic modes at Γ. One soft mode can dominate that part in a cell.", "known_error": "These weren't themselves checked against measurements. In 356 oxide cells both constants were a median 2% above those of a method in VASP, whose static constant erred by about 25% against measured oxides. That one was 1.6 to 1.8 times too high for five of nine films with much La or Zr, and only 0.4 to 0.6 of the four highest measured constants, those of Nb₂O₅, SrTa₂O₆, LaLuO₃ and a bismuth borate.", "electronic_dielectric_constant": 3.28, "static_dielectric_constant": 11.5, "mean_born_charges_e": {"La": 4.13, "O": -2.05, "Si": 3.51, "Ti": 4.47}}, "run_times": ["r²SCAN+rVV10 relaxation, perturbation theory with a field and Allen–Feldman sums in our DFT code (98 atoms): 481 s on 16 vCPUs (AMD EPYC)."]}